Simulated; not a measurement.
{"formula": "TlSnIF2", "space_group": "P2_1/m", "property": "refractive index and optical absorption", "method": {"name": "r²SCAN+rVV10 by independent particles, moved to HSE06's gap, without excitons, local fields, phonons or spin–orbit coupling", "program": "dft", "known_error": "In our tests on 54 crystals with direct gaps over 1.2 eV, it missed the refractive index measured below the gap by 3% on average, while Abbe numbers were about a quarter too high, and absorption near the edge was often only half the measured."}, "notes": ["If p, d or f levels of Tl and I form a band edge, spin–orbit coupling mixes them, which can brighten a weak or forbidden transition, though not one that parity forbids, and can shrink the spread between polarisations.", "The onsets share the error of HSE06's gap. In our tests on ten halides of Tl or Pb, HSE06 without spin–orbit coupling missed the measured gap by 0.3 eV on average, either way.", "In our tests on five halides of Tl or Pb, HSE06's gap with the coupling was 0.4 to 1.0 eV narrower than the measured one.", "Coordinates of k are in the reciprocal axes of the conventional cell.", "The remaining notes are on the crystal's structure and ground state.", "Without spin–orbit coupling, the gap in r²SCAN+rVV10 of a halide of Tl or Pb is typically about 10% too narrow.", "With spin–orbit coupling a gap in r²SCAN+rVV10 is usually too narrow, so it needn't be nearer the real one than the gap without."], "caution": "Some of these results are doubtful; see the notes after them.", "values": {"refractive_index_at_long_wavelengths": 2.2, "electronic_permittivity": 4.84, "refractive_index_at_589_nm": 2.33, "refractive_index_at_589_nm_by_polarisation": {"along b": 2.22, "at 42° from c": 2.3, "at 30° from a": 2.47}, "birefringence_at_long_wavelengths": 0.195, "birefringence_at_589_nm": 0.253, "abbe_number": 12, "onset_of_direct_absorption_at_1_per_μm_eV": 3.26, "onset_above_band_gap_eV": 0.2, "onset_of_direct_absorption_at_10_per_μm_eV": 3.73, "direct_absorption_at_589_nm_per_μm": 0, "efficiency_of_an_ideal_solar_cell_0.5_μm_thick_by_direct_absorption_percent": 2.2}, "structure": {"cell": {"a": 6.642, "b": 4.383, "c": 9.256, "beta": 101.99}, "sites": [["Tl", "2e", 0.1656, 0.25, 0.4202], ["Sn", "2e", 0.1916, 0.25, 0.9281], ["I", "2e", 0.5924, 0.25, 0.2989], ["F", "2e", 0.9415, 0.25, 0.0551], ["F", "2e", 0.9555, 0.25, 0.7485]], "relaxed_in": "r²SCAN+rVV10", "starting_structure": "a calculated one from the Alexandria database"}, "ground_state": {"method": "r²SCAN+rVV10", "program": "dft", "energy_above_hull_meV_per_atom": 38, "magnetic_order": "none"}, "notes_on_the_results": {"notes": ["Every transition is moved up by 0.43 eV, which makes the least direct gap 3.22 eV, as in HSE06. The band gap in HSE06 is 3.06 eV, and without phonons nothing is absorbed between the two.", "The transition across r²SCAN+rVV10's least direct gap, at a point near k = (0.49, 0.42, 0.01), is weak: its Kane energy 2|p|²/m is 0.96 eV, as a mean over polarisations. The first transition at that point whose mean Kane energy is 1 eV or more lies 0.38 eV higher.", "Some polarisation reaches 1 per μm at 3.22 eV, and at 3.48 eV all of them do, a spread of 0.26 eV. The first polarisation lies at 28° from a and the last at 22° from c, 85° apart.", "Up to 10 eV, the mean ε₂, smoothed by 0.1 eV, has a peak of 8.2 at 5.5 eV.", "Sunlight (AM1.5G) offers 1.5 mA/cm² above the band gap of 3.06 eV, of which a film 500 nm thick on a mirror, with no reflection at its front, absorbs 0.9 by direct transitions. With only the radiative loss of a perfect absorber with that gap, a film's efficiency would be 2.2%.", "Spin–orbit coupling, which is left out, narrows the least direct gap by 0.23 eV, and may move the onsets by as much.", "The remaining notes are on the crystal's structure and ground state.", "The crystal's relaxation moved far from the starting structure."]}, "run_times": {"this_property": ["HSE06 single point with band energies (10 atoms, 36 k-points, bands at 7 k-points): 15 s on 16 vCPUs (Intel Xeon).", "r²SCAN+rVV10 single point with independent-particle optics (10 atoms, 72 k-points, 106 bands, k·p interpolation between the k-points): 93 s on 4 vCPUs (Intel Xeon).", "r²SCAN+rVV10 single point with independent-particle optics (10 atoms, 72 k-points, 1 k-point for the optics, 22 empty bands): 39 s on 4 vCPUs (Intel Xeon).", "Together these used 13 vCPU-minutes."]}}